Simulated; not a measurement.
{"material": "amorphous Ge₂₁Sn₁₅Se₆₄", "nominal_atomic_percent": {"Ge": 21.0, "Se": 64.0, "Sn": 15.0}, "how_its_cells_were_made": "A learned potential (a NEP) cooled 6 melts of about 100 atoms (starting temperature 1200 K) at 0.7 K/ps, under 0.3 GPa, and another, PET-MAD, annealed them. VASP, in r²SCAN+rVV10 without spin, then relaxed each glass's atoms and volume at 0 K. The melts were cooled under a load, which was chosen to bring six trial glasses near their measured densities. So fast a quench leaves more disorder than a real glass has, and the composition may really crystallise or unmix.", "cell": "Number 4 of 6. One cell's values scatter about the glass's.", "atoms_in_the_cell": {"Ge": 21, "Se": 64, "Sn": 15}, "structure": {"method": "A learned potential's quench, last relaxed in r²SCAN+rVV10 by our DFT code.", "cubic_cell_side_angstrom": 14.404, "positions_angstrom": {"Ge": [[5.91, 4.54, 9.96], [12.66, 13.87, 12.64], [14.05, 1.55, 7.04], [6.65, 3.53, 1.64], [7.28, 7.06, 2.22], [10.06, 4.54, 1.6], [7.2, 7.01, 8.77], [5.76, 13.18, 10.82], [3.41, 8.49, 11.43], [2.76, 11.07, 9.89], [0.39, 5.25, 6.93], [0.03, 12.43, 7.45], [12.29, 7.79, 8.03], [0.81, 8.28, 13.8], [12.93, 11.56, 0.88], [5.56, 2.23, 12.63], [3.6, 7.03, 3.1], [12.3, 3.7, 4.55], [12.75, 5.95, 13.39], [10.21, 5.82, 6.87], [7.86, 13.03, 5.69]], "Se": [[6.5, 5.62, 0.54], [12.13, 3.58, 2.18], [9.32, 6.18, 3.17], [5.45, 7.76, 12.39], [0.63, 2.32, 1.15], [3.28, 8.32, 1.21], [11.05, 6.04, 9.07], [5.97, 13.62, 1.76], [7.97, 5.6, 10.53], [14.33, 6.23, 0.78], [13.74, 9.6, 1.95], [3.27, 0.84, 3.78], [3.17, 4.84, 2.4], [4.87, 2.43, 0.5], [13.68, 3.55, 8.24], [11.6, 9.96, 8.58], [13.49, 10.92, 5.85], [7.92, 2.26, 12.43], [14.03, 11.99, 13.22], [4.48, 4.16, 11.79], [6.21, 2.65, 8.59], [11.47, 7.51, 5.79], [7.73, 13.61, 9.61], [10.39, 5.45, 13.82], [9.46, 8.67, 12.11], [9.59, 12.42, 7.19], [11.72, 0.46, 0.18], [0.44, 11.52, 9.6], [10.35, 3.66, 5.84], [13.83, 1.04, 11.42], [4.33, 0.35, 11.87], [6.45, 11.72, 12.58], [10.69, 13.29, 11.37], [7.61, 9.11, 1.14], [5.79, 7.3, 4.06], [1.81, 0.87, 14.13], [12.81, 14.13, 7.93], [1.85, 6.84, 11.95], [4.36, 12.58, 9.0], [6.06, 14.4, 6.36], [6.29, 3.32, 3.95], [10.61, 11.32, 0.41], [10.54, 10.45, 3.9], [3.44, 8.95, 9.1], [2.71, 10.16, 4.65], [13.57, 4.52, 11.78], [4.94, 6.24, 8.63], [1.96, 1.03, 7.29], [0.22, 7.31, 8.13], [2.62, 4.88, 6.42], [12.77, 8.25, 12.8], [10.49, 2.4, 9.25], [6.88, 11.0, 4.94], [8.79, 2.55, 1.33], [2.78, 10.67, 12.22], [2.42, 7.82, 5.08], [8.8, 14.28, 3.91], [13.91, 5.43, 4.68], [7.4, 9.37, 8.95], [2.41, 11.82, 1.38], [13.34, 1.56, 4.76], [1.87, 13.34, 6.25], [7.9, 6.23, 6.63], [13.45, 13.29, 2.41]], "Sn": [[1.71, 3.37, 4.18], [9.23, 9.8, 6.23], [5.98, 0.73, 3.88], [11.44, 12.82, 4.98], [10.28, 8.51, 0.38], [3.43, 14.19, 1.46], [8.19, 1.72, 9.91], [7.11, 9.48, 11.52], [11.62, 2.57, 11.87], [1.82, 4.4, 14.28], [0.54, 11.33, 3.48], [4.5, 10.42, 2.4], [11.54, 10.45, 11.33], [8.39, 11.54, 2.64], [9.41, 13.66, 13.76]]}}, "density": {"method": "The volume that VASP's r²SCAN+rVV10 gave after the learned potential's quench.", "known_error": "It was about 4% under the measured density in 32 chalcogenide glasses and films.", "g_per_cm3": 4.64}, "thermal_conductivity": {"method": "Calculated by the harmonic theory of Allen and Feldman, in r²SCAN+rVV10 without spin, by our plane-wave PAW DFT code. That relaxed the cell's atoms again at its volume, to 0.003 eV/Å, and found its force constants by perturbation theory, at 300 eV and Γ. They were interpolated to 4×4×4 wavevectors, with the long-ranged forces of the Born charges. A mode's diffusivity sums its couplings to the others by the heat flux, and we gave that sum's delta function a Gaussian's standard deviation of 0.39 meV, which is four spacings of the lower half of the modes. The modes have Bose–Einstein statistics, and the structure is frozen at every temperature. Anharmonicity, the long free paths of sound waves, any electrons' heat and a film's interfaces are left out.", "known_error": "It usually reads low, and it failed its check on changes. For about 35 chalcogenide glasses and films at room temperature, it gave a median of about 0.75 of the measured value, and 0.6 to 1.15 for eight in ten. Most bulk selenides read about 0.7, as did Ge₂Sb₂Te₅, the best-measured film, while one laboratory's films and two Te-rich glasses mostly read high. It followed the changes among bulk Ge–Ga–Se glasses, but among like tellurides it did worse than assuming none. Other temperatures are unchecked, and many such glasses soften or crystallise below 600 K.", "at_300_k_w_per_m_k": 0.161, "along_x_y_and_z_at_300_k_w_per_m_k": [0.175, 0.188, 0.12], "by_temperature_w_per_m_k": {"100 K": 0.144, "150 K": 0.154, "200 K": 0.158, "250 K": 0.16, "300 K": 0.161, "400 K": 0.162, "500 K": 0.163, "600 K": 0.163}}, "dielectric_response": {"method": "Perturbation theory in r²SCAN+rVV10 by our DFT code, on one shifted k-point, with the ions' part from the harmonic modes at Γ. One soft mode can dominate that part in a cell.", "known_error": "These weren't checked against measurements, and defect levels in a quenched cell's gap can inflate them. In 99 chalcogenide cells the electronic constant was a median 6% above that of a method in VASP, and the static one 9%. In this cell, the program warned that the k-points may be too few for this response.", "electronic_dielectric_constant": 8.02, "static_dielectric_constant": 16.5, "mean_born_charges_e": {"Ge": 2.47, "Se": -1.5, "Sn": 2.95}}, "run_times": ["r²SCAN+rVV10 relaxation, perturbation theory with a field and Allen–Feldman sums in our DFT code (100 atoms): 1,187 s on 16 vCPUs (AMD EPYC)."]}